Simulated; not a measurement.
{"formula": "Sn4O(PO4)2", "space_group": "P-1", "property": "relaxed structure and formation energy", "method": {"name": "r²SCAN", "program": "dft", "known_error": "On oxides and halides in our tests, it missed measured formation enthalpies by 0.07 eV per atom and volumes by 1% on average. Its competing phases and elements may have used any of our builds. Put on one zero, their energies agreed within 0.13 meV per atom in nine of ten, but about one magnetic run in fifty ended in another state."}, "notes": ["DFT took every step of the relaxation. No distortion of lower symmetry was looked for, except any that an order of spins or orbitals brings, so the crystal may be unstable against one.", "The values with spin–orbit coupling rest on a further run, with no atom moved. All the others leave it out.", "The hull is built from a list of measured and predicted phases of these elements, in the same method. Most of those were relaxed by a learned potential and then loosely by DFT, which in a few left the potential's cell as it was.", "A label such as Sn1 counts that element's sites, in the structure's order.", "The formation energy is relative to grey Sn, black P (measured enthalpies usually start from red P or else from white P, which lies higher) and O₂ molecules.", "The gap in r²SCAN is typically 20 to 30% too narrow, by our tests."], "caution": "Some of these results are doubtful; see the notes after them.", "values": {"formation_energy_eV_per_atom": -1.874, "energy_above_hull_meV_per_atom": 41, "cohesive_energy_eV_per_atom": 4.9, "band_gap_eV": 2.53, "gap_is_direct": false, "least_direct_gap_eV": 2.59, "density_g_per_cm3": 4.19, "volume_Å3_per_atom": 17.98, "magnetic_order": "none", "formation_energy_with_spin_orbit_eV_per_atom": -1.867, "band_gap_with_spin_orbit_eV": 2.52, "least_direct_gap_with_spin_orbit_eV": 2.58, "dimensions_of_bonding": 3, "is_polar": false, "nearest_neighbours_Å": {"P–O": 1.51, "Sn–O": 2.06}, "neighbours": {"Sn1, Sn2 and Sn4": "3 O at 2.06 to 2.19 Å [distorted SnO₃ trigonal pyramid]", "Sn3": "4 O (2 at 2.08 to 2.09 and 2 at 2.42 to 2.66 Å, the nearest two 99° apart) [SnO₄, all to one side, with angles of 69 to 134°]", "P1 and P2": "4 O at 1.51 to 1.57 Å", "O1": "1 P at 1.57 Å and 2 Sn at 2.18 and 2.42 Å", "O2, O3, O5, O6, O7 and O8": "1 P at 1.51 to 1.55 Å and 1 Sn at 2.08 to 2.12 Å (P–O–Sn 129 to 153°)", "O4": "3 Sn (1 at 2.06, 1 at 2.07 and 1 at 2.09 Å)", "O9": "1 P at 1.55 Å and 2 Sn at 2.19 and 2.66 Å"}, "shortest_distances_of_other_pairs_Å": {"Sn–Sn": 3.51}, "lowest_mixture_of_other_formulas": [{"formula": "Sn5O2(PO4)2", "space_group": "P-1", "share_of_atoms": 0.567, "formation_energy_eV_per_atom": -1.854, "structure_is_from": "the Materials Project"}, {"formula": "Sn3(PO4)2", "space_group": "P2_1/c", "share_of_atoms": 0.433, "formation_energy_eV_per_atom": -1.993, "structure_is_from": "the Materials Project"}], "energy_above_that_mixture_meV_per_atom": 41, "lower_form_from_a_second_start": {"space_group": "P-1", "cell": {"a": 7.404, "b": 7.822, "c": 10.726, "alpha": 69.39, "beta": 77.27, "gamma": 65.8}, "sites": [["Sn", "2i", 0.0295, 0.2578, 0.4221], ["Sn", "2i", 0.1242, 0.0846, 0.0797], ["Sn", "2i", 0.3162, 0.4397, 0.8541], ["Sn", "2i", 0.4274, 0.791, 0.5883], ["P", "2i", 0.193, 0.6083, 0.3029], ["P", "2i", 0.4502, -0.0108, 0.8239], ["O", "2i", 0.0681, 0.5081, 0.2795], ["O", "2i", 0.1261, 0.8226, 0.223], ["O", "2i", 0.1819, 0.5781, 0.4538], ["O", "2i", 0.203, 0.6788, 0.6832], ["O", "2i", 0.3702, 0.9221, 0.9722], ["O", "2i", 0.3692, 0.9147, 0.7423], ["O", "2i", 0.3202, 0.1021, 0.1869], ["O", "2i", 0.3818, 0.2145, 0.7704], ["O", "2i", 0.4172, 0.4975, 0.2617]]}}, "structure": {"cell": {"a": 7.177, "b": 7.974, "c": 10.858, "alpha": 69.86, "beta": 77.05, "gamma": 68.49}, "sites": [["Sn", "2i", 0.0263, 0.2379, 0.4512], ["Sn", "2i", 0.1269, 0.0688, 0.0988], ["Sn", "2i", 0.2252, 0.4585, 0.8251], ["Sn", "2i", 0.4571, 0.7832, 0.5948], ["P", "2i", 0.1984, 0.5934, 0.2855], ["P", "2i", 0.4231, 0.0271, 0.8042], ["O", "2i", 0.0625, 0.4779, 0.2849], ["O", "2i", 0.1354, 0.7836, 0.1842], ["O", "2i", 0.1733, 0.6012, 0.4284], ["O", "2i", 0.2105, 0.6875, 0.6554], ["O", "2i", 0.3428, 0.9777, 0.951], ["O", "2i", 0.3463, 0.9292, 0.7361], ["O", "2i", 0.3437, 0.0433, 0.2119], ["O", "2i", 0.3506, 0.2421, 0.7372], ["O", "2i", 0.4212, 0.4797, 0.2543]], "relaxed_in": "r²SCAN", "before_relaxation": {"source": "a calculated one from the Alexandria database", "space_group": "P-1", "cell": {"a": 7.316, "b": 8.12, "c": 11.136, "alpha": 70.09, "beta": 75.99, "gamma": 69.77}, "sites": [["Sn", "2i", 0.0088, 0.241, 0.4546], ["Sn", "2i", 0.1346, 0.0597, 0.1071], ["Sn", "2i", 0.2149, 0.4569, 0.8188], ["Sn", "2i", 0.4714, 0.7792, 0.6024], ["P", "2i", 0.2013, 0.5901, 0.2823], ["P", "2i", 0.4184, 0.0339, 0.8016], ["O", "2i", 0.0575, 0.478, 0.2882], ["O", "2i", 0.1448, 0.7736, 0.1804], ["O", "2i", 0.1811, 0.6021, 0.4215], ["O", "2i", 0.2246, 0.6816, 0.6504], ["O", "2i", 0.3356, 0.9934, 0.9465], ["O", "2i", 0.3411, 0.9308, 0.7395], ["O", "2i", 0.352, 0.034, 0.2164], ["O", "2i", 0.352, 0.2429, 0.7311], ["O", "2i", 0.4168, 0.4756, 0.2478]]}}, "notes_on_the_results": {"notes": ["Through their 3 O, Sn1 and Sn4 each share an edge with 1 Sn, and corners with 1 Sn (Sn–O–Sn 126°) and 2 P. Through its 3 O, Sn2 shares corners with 3 P. Through its 4 O, Sn3 shares edges with 2 Sn, and corners with 3 P. Through its 4 O, P1 shares corners with 6 Sn. Through its 4 O, P2 shares corners with 4 Sn.", "Started from a learned potential's guess instead, DFT relaxes the crystal into another form, with space group P-1 and 17.61 Å³ per atom, which is 4 meV per atom lower.", "Neighbours in that form: Sn1 and Sn2 have 3 O at 2.06 to 2.12 Å [SnO₃ trigonal pyramid]. Sn3 and Sn4 have 3 O at 2.08 to 2.27 Å [distorted SnO₃ trigonal pyramid]. P1 and P2 have 4 O at 1.51 to 1.57 Å. O1, O2, O3, O5, O6, O7 and O8 have 1 P at 1.51 to 1.55 Å and 1 Sn at 2.08 to 2.12 Å (P–O–Sn 122 to 161°). O4 has 3 Sn (1 at 2.06, 1 at 2.09 and 1 at 2.13 Å). O9 has 1 P at 1.57 Å and 2 Sn at 2.23 and 2.27 Å. The shortest Sn–Sn distance is 3.41 Å.", "The other values and the later notes are of the crystal, and not of that form.", "Another structure of this formula, one from the Materials Project in space group P2_1/c, lies 38 meV per atom below the crystal. That structure has a formation energy of −1.912 eV per atom and 16.3 Å³ per atom, and is listed with 60 atoms in its primitive cell. On its own mesh of k-points, that structure's gap is 3.6 eV in r²SCAN.", "No moments survive from a start with parallel spins.", "The band gap is indirect, from the zone-boundary point k = (0.5, 0, 0) to a point near k = (0.12, 0.42, 0.49). The least direct gap lies at a point near k = (0.12, 0.46, 0.61). Here k is in the reciprocal axes of the conventional cell."]}, "run_times": {"relaxation_and_ground_state": ["The learned potential PET-MAD, first guess at the structure, which DFT may not use (30 atoms): 23 s on 4 vCPUs (AMD EPYC).", "r²SCAN single point, 4 runs (30 atoms): from 15 s (18 k-points, spin-polarised) to 47 s (90 k-points) on 16 vCPUs (Intel Xeon), summing to 1.9 min.", "r²SCAN single point (30 atoms, 12 k-points): 23 s on 4 vCPUs (Intel Xeon).", "r²SCAN relaxation, 3 runs (30 atoms): from 15 s (12 k-points, 10 steps) to 50 s (18 k-points, 9 steps) on 16 vCPUs (Intel Xeon), summing to 85 s.", "r²SCAN single point with band energies, 4 runs (30 atoms, 18 k-points): from 13 s (bands at 15 k-points) to 33 s (bands at 94 k-points) on 16 vCPUs (Intel Xeon), summing to 86 s.", "r²SCAN+SOC single point with band energies (30 atoms, 12 k-points, bands at 15 k-points): 42 s on 16 vCPUs (Intel Xeon).", "Together these used 91 vCPU-minutes."]}}